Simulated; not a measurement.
{"formula": "Sc4VRu5", "space_group": "P4/mmm", "property": "relaxed structure and formation energy", "method": {"name": "r²SCAN", "program": "dft", "known_error": "On alloys and other crystals with few anions or none in our tests, it missed measured formation enthalpies by 0.05 eV per atom and volumes by 1.5% on average. Its competing phases and elements may have used any of our builds. Put on one zero, their energies agreed within 0.13 meV per atom in nine of ten, but about one magnetic run in fifty ended in another state."}, "notes": ["A learned potential took the relaxation's first steps, and DFT finished it. No distortion of lower symmetry was looked for, except any that an order of spins or orbitals brings, so the crystal may be unstable against one.", "The hull is built from a list of measured and predicted phases of these elements, in the same method. Most of those were relaxed by a learned potential and then loosely by DFT, which in a few left the potential's cell as it was.", "In our tests the cohesive energies of 22 transition metals missed by 0.4 eV per atom on average, and a compound carries its elements' errors in proportion.", "The states at the Fermi level are averaged over about 0.1 eV.", "A label such as Sc1 counts that element's sites, in the structure's order.", "The formation energy is relative to hcp Sc (ferromagnetic in r²SCAN, unlike the real metal; the moments lower that metal by about 40 meV per Sc atom), bcc V and hcp Ru.", "Our list of phases has no other structure of this formula, so none was compared."], "structure": {"cell": {"a": 3.13, "c": 15.971}, "sites": [["Sc", "2g", 0, 0, 0.1978], ["Sc", "2g", 0, 0, 0.3987], ["V", "1a", 0, 0, 0], ["Ru", "1d", 0.5, 0.5, 0.5], ["Ru", "2h", 0.5, 0.5, 0.0881], ["Ru", "2h", 0.5, 0.5, 0.2954]], "relaxed_in": "r²SCAN", "before_relaxation": {"source": "a calculated one from the Alexandria database", "space_group": "P4/mmm", "cell": {"a": 3.152, "c": 16.014}, "sites": [["Sc", "2g", 0, 0, 0.1984], ["Sc", "2g", 0, 0, 0.3987], ["V", "1a", 0, 0, 0], ["Ru", "1d", 0.5, 0.5, 0.5], ["Ru", "2h", 0.5, 0.5, 0.0886], ["Ru", "2h", 0.5, 0.5, 0.2954]]}}, "values": {"formation_energy_eV_per_atom": -0.545, "energy_above_hull_meV_per_atom": 11, "cohesive_energy_eV_per_atom": 5.77, "band_gap_eV": 0.0, "states_at_fermi_level_per_eV_per_atom": 0.51, "unenhanced_sommerfeld_coefficient_mJ_per_K2_per_mol_of_atoms": 1.2, "density_g_per_cm3": 7.81, "volume_Å3_per_atom": 15.65, "magnetic_order": "none", "dimensions_of_bonding": 3, "is_polar": false, "nearest_neighbours_Å": {"V–Ru": 2.62, "Sc–Ru": 2.71}, "neighbours": {"Sc1": "8 Ru (4 at 2.71 and 4 at 2.82 Å), 5 Sc (4 at 3.13 and 1 at 3.21 Å) and 1 V at 3.16 Å", "Sc2": "8 Ru (4 at 2.74 and 4 at 2.76 Å) and 6 Sc (4 at 3.13, 1 at 3.21 and 1 at 3.23 Å)", "V": "8 Ru at 2.62 Å, 4 V at 3.13 Å and 2 Sc at 3.16 Å", "Ru1": "8 Sc at 2.74 Å and 4 Ru at 3.13 Å", "Ru2": "4 V at 2.62 Å, 5 Ru (1 at 2.81 and 4 at 3.13 Å) and 4 Sc at 2.82 Å", "Ru3": "8 Sc (4 at 2.71 and 4 at 2.76 Å) and 4 Ru at 3.13 Å"}, "lowest_mixture_of_other_formulas": [{"formula": "Sc2VRu3", "space_group": "Cmmm", "share_of_atoms": 0.6, "formation_energy_eV_per_atom": -0.554, "structure_is_from": "Alexandria"}, {"formula": "ScRu", "space_group": "Pm-3m", "share_of_atoms": 0.4, "formation_energy_eV_per_atom": -0.559, "structure_is_from": "the Materials Project"}], "energy_above_that_mixture_meV_per_atom": 11}, "notes_on_the_results": {"notes": ["The relaxed crystal is itself among the listed phases, one from Alexandria.", "No lower state came from starting with parallel or opposed spins."]}, "run_times": {"relaxation_and_ground_state": ["The learned potential PET-OMat, first guess at the structure, which DFT may not use (10 atoms): 9 s on 4 vCPUs (AMD EPYC).", "r²SCAN single point, 6 runs (10 atoms): from 11 s (50 k-points, spin-polarised) to 23 s (256 k-points, spin-polarised, light settings) on 4 vCPUs (AMD EPYC), summing to 1.8 min.", "r²SCAN single point, 4 runs (20 atoms, 128 k-points, spin-polarised, light settings): 11 to 25 s each on 16 vCPUs (AMD EPYC), summing to 64 s.", "r²SCAN relaxation (10 atoms, 288 k-points, 5 steps): 12 s on 16 vCPUs (AMD EPYC).", "r²SCAN single point with band energies (10 atoms, 324 k-points, bands at 162 k-points): 10 s on 16 vCPUs (AMD EPYC).", "Together these used 31 vCPU-minutes."]}}